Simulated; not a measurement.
{"formula": "EuRu4P12", "space_group": "Im-3", "property": "magnetic moments under pressure", "method": {"name": "r²SCAN, from cells of slightly less and more volume with the shape and atoms relaxed, at 0 K", "program": "dft", "known_error": "In our tests of r²SCAN on three strongly magnetic metals, the net moment's fall with pressure was within 12% of the measured one in two of them, but three times too small in YFe₂, and in 29 crystals whose d ln m/d ln V was 1 or more, another meta-GGA found no magnetic order in half, and typically differed by a factor of two in the rest."}, "notes": ["The remaining notes are on the crystal's structure and ground state.", "r²SCAN puts Eu's filled 4f levels too high, which narrows the gap of a compound of divalent Eu or closes it, and its volume can be 5% too small.", "r²SCAN can choose the wrong magnetic order in a metal."], "values": {"log_moment_slope_with_log_volume": 0.1, "hydrostatic_bulk_modulus_GPa": 170}, "structure": {"cell": {"a": 8.068}, "sites": [["Eu", "2a", 0, 0, 0], ["Ru", "8c", 0.25, 0.25, 0.25], ["P", "24g", 0, 0.1432, 0.3587]], "relaxed_in": "r²SCAN", "starting_structure": "a calculated one from the Materials Project"}, "ground_state": {"method": "r²SCAN", "program": "dft", "energy_above_hull_meV_per_atom": 0, "magnetic_order": "ferromagnetic"}, "notes_on_the_results": {"notes": ["With 2% less and more volume (steps of 0.02 in ln V), and the shape and atoms relaxed, in the same magnetic order, the pressure changes by +3.55 and −3.24 GPa, which is a bulk modulus of 170 GPa.", "The integral of the spin density's size, which is 0.42 μB per atom, changes by −0.18% when squeezed and by +0.20% when stretched, so d ln m/d ln V is 0.10. The net moment changes by +0.008 and −0.008 μB per formula unit."]}, "run_times": {"this_property": ["r²SCAN relaxation in a fixed cell, 3 runs (17 atoms, 7×7×7 k-mesh, spin-polarised, 2 steps): 15 to 23 s each on 16 vCPUs (AMD EPYC), summing to 54 s."]}}